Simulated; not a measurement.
{"formula": "AgAuAl", "space_group": "Cmcm", "property": "optical response and colour of a metal", "method": {"name": "r²SCAN", "program": "dft", "known_error": "In our tests on 21 metals, its reflectance near 633 nm missed the measured one by 4 percentage points in the median, but by 19 to 28 in copper, TiN and AuAl₂, and in an earlier test by 38 in VN."}, "notes": ["The spectrum is that of independent particles, without local fields or spin–orbit coupling. The free electrons' damping isn't calculated, but taken as 0.1 eV. The transitions between bands are smeared by 0.1 eV, and their lifetimes, which would smooth peaks and dips, are left out.", "A reflectance is a flat surface's at normal incidence, and the colour is that of its mirror reflection in daylight. They and ε are means over polarisations. The film is free-standing and has that mean ε, and the sunlight is AM1.5G. The sphere is far smaller than the wavelength, and a value for a range is a mean over photon energy.", "r²SCAN puts the filled d bands of Ag and Au too high, so any transitions from them begin too low, in a true metal by some tenths of an eV.", "The lowest plasmon is taken as the first energy at which ε₁ rises through zero with an ε₂ under 2, or under 5 if that zero is sharp."], "structure": {"cell": {"a": 4.199, "b": 11.105, "c": 4.283}, "sites": [["Ag", "4c", 0, 0.081, 0.25], ["Au", "4c", 0, 0.3878, 0.25], ["Al", "4c", 0, 0.7494, 0.25]], "relaxed_in": "r²SCAN", "starting_structure": "a calculated one from the Alexandria database"}, "values": {"unscreened_plasma_energy_of_free_electrons_eV": 7.66, "least_unscreened_plasma_energy_over_polarisations_eV": 7.15, "polarisation_of_plasmon_and_onset": "along c", "lowest_plasmon_eV": null, "interband_onset_eV": null, "reflectance_percent": {"450 nm": 67, "550 nm": 67, "633 nm": 67, "650 nm": 67}, "permittivity_at_633_nm": {"ε1": -12, "ε2": 20}, "interband_ε2": {"0.5 eV": 57, "0.75 eV": 35, "1 eV": 21, "1.25 eV": 17, "1.5 eV": 19, "2 eV": 19, "3 eV": 10, "5 eV": 3.3}, "plasmonic_quality_−ε1/ε2_at_633_nm": 0.6, "colour_CIELAB": {"L*": 85, "a*": 0, "b*": 0, "C*": 0}, "sunlight_absorbed_by_an_opaque_piece_percent": 25, "daylight_through_a_10_nm_film_percent": 22, "width_of_hyperbolic_range_eV": 0.0, "absorption_of_a_small_sphere_in_water_um2_per_um3": {"400 to 700 nm": 14, "700 to 1350 nm": 3.8}, "mean_interband_ε2_from_800_to_2500_nm": 28}, "ground_state": {"method": "r²SCAN", "program": "dft", "energy_above_hull_meV_per_atom": 57, "magnetic_order": "none"}, "notes_on_the_results": {"notes": ["The free electrons' plasma energy is 7.66 eV (7.9 along a, 7.1 along b and 8.0 along c). The plasmon is given for light polarised along c, where the crystal conducts best. That polarisation's ε₁ first rises through zero at 6.35 eV, but with an ε₂ of 3.4 that is too damped to count as a plasmon. With such a loss a zero counts only if its width is under a fifth of its energy, and this one's width is more than that energy. That polarisation has no plasmon up to 21 eV.", "For light polarised along c, the ε₂ of the transitions between bands is already over 1 at 0.3 eV, the lowest energy that is looked at, so no onset is given.", "At 633 nm, depending on the polarisation, it reflects 69% along a, 65% along b and 67% along c, a contrast of 4 points.", "Between 0.5 and 5 eV, a small sphere of it in water absorbs with its most prominent peak at 4.84 eV, where its cross-section for each volume is 127 μm² per μm³ and ε is −2.9 + 3.5i for the polarisation that absorbs most. The sphere's plasmon needs ε₁ near −3.5 and a small ε₂.", "From 6.32 eV to 7.76 eV, ε₁ is negative for one polarisation and positive for another. But to count as hyperbolic it has to be larger in size than ε₂ in both, and no such range is 0.05 eV wide. Within that stretch it comes nearest at 6.76 eV, where ε is 0.14 + 3.5i along a, −0.33 + 3.3i along b and 0.23 + 3.5i along c."]}, "run_times": {"this_property": ["r²SCAN single point with independent-particle optics (6 atoms, 576 k-points, 73 bands, k·p interpolation between the k-points): 57 s on 4 vCPUs (AMD EPYC)."]}}